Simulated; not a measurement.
{"step": "cyclo[CCH(O)CH2CH2CCHCHCH2]* → cyclo[CCH(O)CH2CH2CCHCHCH]* + H*", "face": "Rh(100)", "about": "Part of a network of reactions for the thermal atomic layer deposition of Rh on itself. The slab was cut from the crystal at rev-vdW-DF2's lattice (a = 3.811 Å), and is 7.6 Å thick, with its lowest 60% of atoms held. In rev-vdW-DF2 its surface energy is 14% above that of the lowest face that was tried, (111). In rev-vdW-DF2's tests of this slab with Cl, CO and an adatom, a finer k-mesh than the energies' moved an energy of adsorption by up to 0.01 eV (0.6%), a wider cell (where the site was the same) by 0.007 eV (0.4%), and more held layers by 0.02 eV (1.1%), where the percentages are of those energies' mean size.", "method": "Plane-wave PAW DFT in our DFT code. rev-vdW-DF2 made the structures and vibrations, from starts that learned potentials proposed, and r²SCAN+rVV10, optB88-vdW and RPBE are single points on those structures. optB88-vdW is close kin to rev-vdW-DF2, so their agreement shows little, and RPBE has no dispersion, so it binds large fragments too weakly. A star marks what is adsorbed. Each fragment is alone in its cell on a clean face, where a film that grows is crowded and rough. Energies are electronic, with no zero-point energy unless they say so. The slab is Rh80, with its lowest 48 atoms held, in a cell of 1.16 nm² by 25 Å, with a dipole correction. Its k-mesh is 2×2 shifted for structures and 3×3 for energies, which are extrapolated from a Gaussian smearing of 0.2 eV. Each energy had a search for lower electronic states. rev-vdW-DF2's also tested for a magnet, and the other methods have spin only where it found one. Wavenumbers are with the slab held still, so by the reduced mass the stretch of a bond to one of its atoms is too low, by up to about half where that atom is much the lighter. Reactants and products are each at their lowest found, and apart, from runs that aren't among those timed here. Atoms count as bonded within 1.22 times the sum of their covalent radii plus 0.1 Å, and hollows of different stacking aren't told apart.", "search": "The learned potential PET-MAD began 18 scans and 40 guesses with the bonds half made, and refined the lowest, which it also tried at 24 other places. Another learned potential climbed from 32 copies of the lowest tops. DFT tried 2 of the lowest paths, and a lower one may exist. Moves between sites and conformers are taken to be faster than the step. One calculator jumped between all these structures, which is the likely cause of any warning on its trajectory's energy.", "known_errors": ["Against 15 barriers of small molecules on Ru, Rh, Ir and NiAl, derived from measurements (three are those of functionals that match molecular beams, one of them RPBE), the mean absolute error was 0.41 eV (46% of the mean size) in rev-vdW-DF2, 0.50 (55%) in r²SCAN+rVV10, 0.35 (39%) in optB88-vdW and 0.16 (18%) in RPBE. On average rev-vdW-DF2 put the 7 from the gas 0.56 eV (77%) too low, the 5 splittings on the surface 0.29 eV (31%) too low and the 3 recombinations 0.28 eV (22%) too high. In rev-vdW-DF2, 29 differences between them of over 0.2 eV (0.87 on average) were 58% off, and 86% had the right sign. So rev-vdW-DF2 missed our pass mark (0.2 eV and 25%, with differences under 50% off and 85% right in sign). RPBE met it. Trends between faces are barely tested. No measured case had a halogen, a precursor or a large ligand, or was on Mo or a silicide.", "A random 162 steps were searched again on PET-MAD alone, about three times as hard and from another seed. In rev-vdW-DF2 its top was over 0.1 eV lower (about 14% of a typical barrier) in 24, and that much higher in 11. Only 10 of the lower ones were converged saddles that lead to the products, and those were at most 0.5 eV lower.", "As a test of the program alone, VASP made r²SCAN+rVV10 single points on the same structures for 1099 steps of smaller fragments without spin. Its barriers differed from our DFT code's by a mean 0.004 eV (0.6% of their mean size), and by at most 0.03."], "outcome": "The top is a saddle that was converged on DFT's forces, with a negative curvature along its mode. DFT relaxations from its two sides gave the structures before and after it. Those could stop at 0.05 eV/Å, so either may be a shelf and no true minimum.", "top_above_the_reactants_eV": {"rev-vdW-DF2": 0.53, "r²SCAN+rVV10": 0.54, "optB88-vdW": 0.58, "RPBE": 0.59, "range": "0.06 eV, 11% of their mean size (0.05 eV without RPBE)"}, "reaction_energy_eV": {"rev-vdW-DF2": -0.31, "r²SCAN+rVV10": -0.36, "optB88-vdW": -0.26, "RPBE": -0.23, "range": "0.13 eV, 45% of their mean size (0.10 eV without RPBE)", "signs": "agree"}, "rates": {"about": "By transition-state theory, at kT/h over the highest in free energy of the top and the two sides, with no tunnelling, diffusion or count of equivalent paths. Where two fragments meet, a constant is per site, and is to be multiplied by both coverages. The adsorbate's atoms vibrate harmonically on a rigid slab, with imaginary modes and those under 50 cm⁻¹ raised to that, which understates the entropy of what is loosely bound.", "°C": [200, 300, 400], "forward": {"rev-vdW-DF2_zero_point_change_to_the_top_eV": -0.15, "rev-vdW-DF2_prefactor_over_the_top_at_300_°C_per_s": "1.3e+13", "log10_rate_constant_per_s": {"rev-vdW-DF2": [9.0, 9.8, 10.3], "r²SCAN+rVV10": [8.8, 9.6, 10.2], "optB88-vdW": [8.4, 9.3, 9.9], "RPBE": [8.2, 9.2, 9.8], "range": [0.8, 0.6, 0.5], "range_without_RPBE": [0.6, 0.5, 0.4]}}, "backward": {"rev-vdW-DF2_zero_point_change_to_the_top_eV": -0.01, "rev-vdW-DF2_prefactor_over_the_top_at_300_°C_per_s": "7.4e+12", "log10_rate_constant_per_s": {"rev-vdW-DF2": [4.0, 5.6, 6.7], "r²SCAN+rVV10": [3.3, 5.0, 6.2], "optB88-vdW": [4.0, 5.6, 6.7], "RPBE": [4.1, 5.7, 6.8], "range": [0.8, 0.7, 0.6], "range_without_RPBE": [0.7, 0.6, 0.5]}}}, "in_rev-vdW-DF2": {"apart": {"cyclo[CCH(O)CH2CH2CCHCHCH2]*": "O to 2 Rh; C to 2 Rh (×2); C to 1 Rh (×2)", "H*": "H to 2 Rh", "cyclo[CCH(O)CH2CH2CCHCHCH]*": "O to 2 Rh; C to 2 Rh (×2); C to 1 Rh (×3)"}, "along_the_path": {"before": {"eV_against_the_top_on_the_structures_mesh": -0.51, "parting_C5–H6_Å": 1.12, "bonded": "O to 2 Rh; C to 2 Rh (×2); C to 1 Rh (×2)"}, "top": {"eV_against_the_top_on_the_structures_mesh": 0.0, "parting_C5–H6_Å": 1.67, "bonded": "O to 2 Rh; C to 2 Rh (×2); H to 1 Rh; C to 1 Rh (×2)"}, "after": {"eV_against_the_top_on_the_structures_mesh": -0.83, "parting_C5–H6_Å": 2.91, "bonded": "O to 2 Rh; C to 2 Rh (×2); C to 1 Rh (×3); H to 2 Rh"}}, "at_the_top": {"bonds_to_the_slab_Å": {"O1–Rh(s)": [2.1, 2.13], "C4–Rh(s)": [2.0, 2.06], "H6–Rh(s)": [1.61], "C8–Rh(s)": [2.13], "C10–Rh(s)": [2.23], "C12–Rh(s)": [2.03, 2.06]}, "own_bonds_Å": {"O1–C2": 1.44, "C2–C4": 1.52, "C4–C5": 1.48, "C5–C8": 1.47, "C8–C10": 1.45, "C10–C12": 1.48, "C12–C13": 1.52, "C2–C16": 1.54, "C13–C16": 1.55}, "bader_charge_e": -0.79, "bader_charges_e": {"O1": -0.94, "C2": 0.49, "C4": -0.19, "C5": -0.04, "C8": -0.07, "C10": -0.1, "C12": -0.18, "C13": 0.04, "C16": 0.04}, "work_function_eV": {"clean": 5.37, "with_it": 4.34}, "d_band_centre_of_the_bonded_atoms_when_clean_eV": -1.69, "largest_move_of_a_slab_atom_Å": 0.13, "wavenumbers_cm-1": "864i 126 154 162 223 235 296 326 337 362 369 394 453 464 483 495 530 640 671 722 763 799 812 860 878 882 915 969 980 1003 1034 1051 1089 1118 1138 1185 1227 1251 1261 1281 1293 1307 1332 1395 1411 1874 2849 2866 2909 2922 2923 2936 2979 3042", "structure_Å": "O1 0.00 0.00 1.65; C2 -0.03 -1.23 2.40; H3 -0.94 -1.16 3.05; C4 -0.13 -2.45 1.51; C5 -0.25 -3.78 2.13; H6 -1.51 -4.79 1.69; H7 -0.86 -3.81 3.06; C8 0.95 -4.63 2.17; H9 0.87 -5.56 2.75; C10 2.28 -4.12 1.91; H11 3.10 -4.71 2.36; C12 2.56 -2.70 1.59; C13 2.55 -1.65 2.70; H14 2.95 -0.71 2.28; H15 3.25 -1.96 3.50; C16 1.18 -1.37 3.35; H17 1.26 -0.45 3.96; H18 0.93 -2.19 4.05; Rh(s) -1.41 0.36 0.09; Rh(s) 1.34 0.34 0.07; Rh(s) -1.41 -2.33 -0.02; Rh(s) 1.30 -2.33 0.04; Rh(s) -1.38 -5.00 0.10; Rh(s) 1.34 -5.06 0.12; Rh(s) 3.94 -2.38 0.10"}}, "run_times": ["a search for a fragment's poses with the learned potential PET-MAD (98 atoms): 752 s on 16 vCPUs (AMD EPYC).", "a search for a step's saddles with the learned potential PET-MAD (98 atoms): 1,244 s on 16 vCPUs (AMD EPYC).", "rev-vdW-DF2 search for a saddle and its ends in our DFT code, with the learned potential PET-MAD choosing the steps (98 atoms): 911 s on 16 vCPUs (AMD EPYC).", "rev-vdW-DF2 relaxation of a slab in our DFT code (80 atoms): 67 s on 16 vCPUs (Intel Xeon).", "rev-vdW-DF2 single point on a slab in our DFT code, with a search for lower electronic states, 3 runs (80 to 98 atoms): 36 to 591 s each on 16 vCPUs (AMD EPYC).", "r²SCAN+rVV10 single point on a slab in our DFT code, with a search for lower electronic states, 2 runs (80 to 98 atoms): 157 to 264 s each on 16 vCPUs (AMD EPYC).", "optB88-vdW single point on a slab in our DFT code, with a search for lower electronic states, 2 runs (80 to 98 atoms): 109 to 129 s each on 16 vCPUs (AMD EPYC, Intel Xeon).", "RPBE single point on a slab in our DFT code, with a search for lower electronic states, 2 runs (80 to 98 atoms): 51 to 153 s each on 16 vCPUs (AMD EPYC, Intel Xeon).", "searches for saddles and their ends with a learned potential, and not DFT (98 atoms): 19 s on one shared H100.", "rev-vdW-DF2 force constants of an adsorbate by finite differences in our DFT code, 3 runs (98 atoms): 839 to 1,067 s each on 16 vCPUs (AMD EPYC, Intel Xeon)."]}